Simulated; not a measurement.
{"formula": "Zr2Ir2Au", "space_group": "P4/mbm", "property": "Mössbauer parameters", "of": {"nucleus": "193Ir"}, "method": {"name": "r²SCAN", "program": "dft", "known_error": "These runs use's own PAW data, which differ from the ground state's."}, "notes": ["Spin–orbit coupling is left out, which can move the gradients at and beside Ir and Au. In our tests it moved some heavy elements' by next to nothing, and Bi's in Bi₂Se₃ by over half."], "values": {"sites": {"Ir": {"isomer_shift_mm_per_s": 1.61, "quadrupole_splitting_mm_per_s": 2.08, "Vzz_1e21_V_per_m2": 13.4, "asymmetry": 0.24, "Vzz_axis": "along c"}}}, "structure": {"cell": {"a": 7.598, "c": 3.174}, "sites": [["Zr", "4g", 0.1632, 0.6632, 0], ["Ir", "4h", 0.3645, 0.8645, 0.5], ["Au", "2b", 0, 0, 0.5]], "relaxed_in": "r²SCAN", "starting_structure": "a calculated one from the Alexandria database"}, "ground_state": {"method": "r²SCAN", "program": "dft", "energy_above_hull_meV_per_atom": 62, "magnetic_order": "none"}, "notes_on_the_results": {"notes": ["The parameters are for atoms at rest. Velocities are for the γ ray of 73 keV. The splitting has the sign of eQVzz, for the ground level's tabulated quadrupole moment Q of +751 mb (Stone, IAEA, INDC(NDS)-0833, 2021).", "By Löwdin's projections in the DFT code, Ir's d orbitals hold 8.06 electrons, and dxy + dx²−y² − (dxz + dyz)/2 − dz² is +0.10, with z along the axis of Vzz. These counts move charge from anions to cations, so they compare only between sites with like neighbours, and to about 0.03 electron. A positive imbalance makes Vzz more positive, but uneven p orbitals, which aren't counted, often outweigh it.", "The isomer shift is against Ir metal, from the density at the nucleus by a straight line that is fitted to the measured shifts of 7 sites. So few sites make the known error itself unsure, and five of them are complex ions, which we calculated in salts of our own choice."]}, "run_times": {"this_property": ["r²SCAN single point with electric field gradients (10 atoms, 2,160 k-points): 1.9 min on 4 vCPUs (Intel Xeon).", "r²SCAN single point with electric field gradients on a coarser k-mesh as a check (10 atoms, 1,000 k-points): 87 s on 4 vCPUs (Intel Xeon).", "r²SCAN single point (10 atoms, 500 k-points): 30 s on 4 vCPUs (AMD EPYC).", "Together these used 16 vCPU-minutes."]}}